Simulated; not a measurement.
{"formula": "WSeS", "space_group": "P-3m1", "property": "spin–orbit splittings at the band edges", "method": {"name": "r²SCAN with spin–orbit coupling", "program": "our DFT code", "known_error": "In our tests on 11 semiconductors with no atom heavier than tellurium, r²SCAN's split-off energies were typically 5% under the measured ones (in Carrier and Wei, arXiv:cond-mat/0403409), while its gaps are usually too narrow, and its spin splittings have had only one test against measurement (Sakano et al., arXiv:1205.3005)."}, "notes": ["The bands, and so the gap, were made self-consistent with spin–orbit coupling, with no atom moved.", "The crystal has an inversion, which with time reversal keeps every level twofold, so no band's spins are split.", "Coordinates of k are in the reciprocal axes of the conventional cell."], "caution": "The crystal's structure or ground state is in some doubt; see the notes after the results.", "structure": {"cell": {"a": 3.234, "c": 12.829}, "sites": [["W", "2d", "1/3", "2/3", 0.2402], ["Se", "2d", "1/3", "2/3", 0.6274], ["S", "2d", "1/3", "2/3", 0.879]], "relaxed_in": "r²SCAN+rVV10", "starting_structure": "a calculated one from the Materials Project"}, "values": {"r²SCAN_gap_without_the_coupling_eV": 1.0, "r²SCAN_gap_with_the_coupling_eV": 0.95, "valence_top_at": "Γ", "conduction_bottom_at": "near k = (0.18, 0.18, 0)", "valence_spin_splitting_meV": 0, "valence_spin_splitting_coefficient_α_eV_Å": 0, "conduction_spin_splitting_meV": 0, "conduction_spin_splitting_coefficient_α_eV_Å": 0}, "measured": ["Measured on WSeS (P3m1): optical gap 1.89 eV (film, 1 layer, 4 K, reflectance contrast and photoluminescence).", "Measured on WSeS (P3m1): optical gap 1.9 eV (film, 1 layer, 0 K, photoluminescence)."], "ground_state": {"method": "r²SCAN+rVV10", "program": "our DFT code", "energy_above_hull_meV_per_atom": 11, "magnetic_order": "none"}, "notes_on_the_results": {"notes": ["Without the coupling, neither edge is a threefold level that lies clear of the other bands, so no split-off energy is given.", "The remaining notes are on the crystal's structure and ground state.", "Only estimates put some other structures of this formula higher, so one may still be lower. They rest on stored DFT results in VASP's r²SCAN+rVV10, shifted by a fit to the scale of our DFT code's r²SCAN+rVV10. Only the shift depends on structures that a learned potential relaxed.", "At its size, the gap in r²SCAN+rVV10 is typically 20 to 40% too narrow, by our tests, and can be under half the real one."]}, "run_times": {"this_property": ["Our DFT code, r²SCAN single point, 2 runs (6 atoms): 4 s (98 k-points) and 10 s (432 k-points) on 4 vCPUs (Intel Xeon).", "Our DFT code, r²SCAN single point with band energies, 3 runs (6 atoms, 98 k-points): from 3 s (bands at 11 k-points) to 13 s (bands at 96 k-points) on 4 vCPUs (Intel Xeon), summing to 22 s.", "Our DFT code, r²SCAN+SOC single point with band energies (6 atoms, 98 k-points, with a search for the band edges): 46 s on 16 vCPUs (AMD EPYC).", "Together these used 15 vCPU-minutes."]}}